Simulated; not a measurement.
{"formula": "LiCdTeI", "space_group": "R3m", "property": "relaxed structure and formation energy", "method": {"name": "r²SCAN+rVV10", "program": "our DFT code"}, "notes": ["A learned potential took the relaxation's first steps, and DFT finished it. No distortion of lower symmetry was looked for, except any that an order of spins or orbitals brings, so the crystal may be unstable against one.", "The values with spin–orbit coupling rest on a further run, with no atom moved. All the others leave it out. In our tests on six compounds, our DFT code and VASP differed by 0.01 eV per atom on average in the coupling's effect on the formation energy.", "The hull is built from a list of measured and predicted phases of these elements, in the same method. Most of those were relaxed by a learned potential and then loosely by DFT, which in a few left the potential's cell as it was.", "Our list of phases has no other structure of this formula, so none was compared.", "The gap in r²SCAN+rVV10 is typically 20 to 30% too narrow, by our tests.", "With spin–orbit coupling a gap in r²SCAN+rVV10 is usually too narrow, so it needn't be nearer the real one than the gap without."], "structure": {"cell": {"a": 4.589, "c": 22.259}, "sites": [["Li", "3a", 0, 0, 0], ["Cd", "3a", 0, 0, 0.4948], ["Te", "3a", 0, 0, 0.1233], ["I", "3a", 0, 0, 0.6276]], "relaxed_in": "r²SCAN+rVV10", "before_relaxation": {"source": "a calculated one from the Alexandria database", "space_group": "R3m", "cell": {"a": 4.651, "c": 22.634}, "sites": [["Li", "3a", 0, 0, 0], ["Cd", "3a", 0, 0, 0.4944], ["Te", "3a", 0, 0, 0.123], ["I", "3a", 0, 0, 0.6276]]}}, "values": {"formation_energy_eV_per_atom": -0.889, "energy_above_hull_meV_per_atom": 52, "cohesive_energy_eV_per_atom": 2.62, "band_gap_eV": 1.9, "gap_is_direct": true, "least_direct_gap_eV": 1.9, "density_g_per_cm3": 4.59, "volume_Å3_per_atom": 33.82, "magnetic_order": "none", "formation_energy_with_spin_orbit_eV_per_atom": -0.878, "band_gap_with_spin_orbit_eV": 1.65, "least_direct_gap_with_spin_orbit_eV": 1.65, "dimensions_of_bonding": 3, "is_polar": true, "nearest_neighbours_Å": {"Li–Te": 2.74, "Cd–Te": 2.78, "Li–I": 2.79}, "neighbours": {"Li": "1 Te at 2.74 Å and 3 I at 2.79 Å [LiTeI₃ tetrahedron]", "Cd": "3 Te at 2.78 Å and 1 I at 2.96 Å [CdTe₃I tetrahedron]", "Te": "1 Li at 2.74 Å and 3 Cd at 2.78 Å", "I": "3 Li at 2.79 Å and 1 Cd at 2.96 Å"}, "lowest_mixture_of_other_formulas": [{"formula": "CdTe", "space_group": "F-43m", "share_of_atoms": 0.5, "formation_energy_eV_per_atom": -0.517, "structure_is_from": "the Materials Project"}, {"formula": "LiI", "space_group": "Fm-3m", "share_of_atoms": 0.5, "formation_energy_eV_per_atom": -1.365, "structure_is_from": "the Materials Project"}], "energy_above_that_mixture_meV_per_atom": 52}, "notes_on_the_results": {"notes": ["Through its 1 Te and 3 I, Li shares corners with 6 Li (Li–I–Li 111°) and 6 Cd. Through its 3 Te and 1 I, Cd shares corners with 6 Li and 6 Cd (Cd–Te–Cd 111°).", "The formation energy is relative to bcc Li, hcp Cd, trigonal Te and solid I₂.", "No moments survive from a start with parallel spins.", "The band gap is direct, at Γ."], "on_the_method": {"known_error": "On compounds with a large volume per atom in our tests, it missed measured formation enthalpies by 0.06 eV per atom and volumes by 1.7% on average. Its competing phases and elements may have used any of our builds. Put on one zero, their energies agreed within 0.13 meV per atom in nine of ten, but about one magnetic run in fifty ended in another state."}}, "run_times": {"relaxation_and_ground_state": ["The learned potential PET-MAD, first guess at the structure, which DFT may not use (4 atoms): 10 s on 4 vCPUs (AMD EPYC).", "Our DFT code, r²SCAN+rVV10 single point, 3 runs (4 atoms): from 7 s (49 k-points) to 13 s (64 k-points, spin-polarised) on 4 vCPUs (Intel Xeon), summing to 31 s.", "Our DFT code, r²SCAN+rVV10 relaxation (4 atoms, 64 k-points, 6 steps): 11 s on 4 vCPUs (Intel Xeon).", "Our DFT code, r²SCAN+rVV10 single point with band energies, 2 runs (4 atoms, 64 k-points): 9 s (bands at 3 k-points) and 17 s (bands at 68 k-points) on 4 vCPUs (Intel Xeon).", "Our DFT code, r²SCAN+rVV10+SOC single point with band energies (4 atoms, 49 k-points, bands at 7 k-points): 16 s on 4 vCPUs (Intel Xeon).", "Our DFT code, r²SCAN+rVV10+SOC single point with band energies (4 atoms, 49 k-points, with a search for the band edges over many further k-points): 16 s on 16 vCPUs (Intel Xeon).", "Together these used 11 vCPU-minutes."]}}